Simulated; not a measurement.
{"formula": "Rb2GeS3", "space_group": "C2/m", "property": "point defect", "of": {"defect": "Rb vacancy", "site": ["Rb", "4i", 0.082, 0, 0.3626]}, "method": {"name": "HSE06 supercell at one k-point, with the atoms held where r²SCAN+rVV10 left them after a search in PBEsol, and corrected for its size", "program": "VASP 6.6.1, with our DFT code for the band gap and the permittivities, and pydefect 0.10.1 for the correction", "known_error": "This sort of defect wasn't checked systematically, but donors' levels deeper than 0.1 eV were 0.3 eV from measured ones on average, and anion vacancies' 0.5 eV; it binds localised holes less deeply than our study in r²SCAN, by up to 2 eV in the widest gaps."}, "notes": ["The remaining notes are on the crystal's structure and ground state.", "The gap in r²SCAN+rVV10 is typically 20 to 30% too narrow, by our tests."], "caution": "Some of these results are doubtful; see the notes after them.", "values": {"host_band_gap_eV": 3.39, "stable_charges": [0, -1], "further_charges_may_be_stable": true, "transition_levels": [{"charges": "0/-1", "above_valence_band_eV": null, "below_conduction_band_eV": null}]}, "structure": {"cell": {"a": 13.328, "b": 6.864, "c": 9.581, "beta": 124.89}, "sites": [["Rb", "4i", 0.082, 0, 0.3626], ["Rb", "4i", 0.3059, 0, 0.1844], ["Ge", "4i", 0.3804, 0, 0.8144], ["S", "4g", 0, 0.2552, 0], ["S", "4i", 0.2035, 0, 0.7739], ["S", "4i", 0.3873, 0, 0.5949]], "relaxed_in": "r²SCAN+rVV10", "starting_structure": "a measured one from the Crystallography Open Database"}, "ground_state": {"method": "r²SCAN+rVV10", "program": "our DFT code", "energy_above_hull_meV_per_atom": 0, "magnetic_order": "none"}, "notes_on_the_results": {"notes": ["Charges from +1 to −1 were calculated, in a supercell of 48 atoms whose images lie 11.8 Å apart. There, at one mean-value k-point, away from Γ, VASP relaxed six defect structures with PBEsol, and then, with r²SCAN+rVV10, the best at each charge that the defect held. A relaxation stops, often at its first step in the second functional, once it is predicted to gain under 4 meV more in the first or 8 meV in the second, and that gain is counted. One that runs out of steps may have up to 50 meV left. The size correction (after Kumagai and Oba) uses a static permittivity of 6.2 to 7.6 by axis. Of two sites it is on the one that is lowest at a charge of −1, by 0.02 eV in PBEsol. Its other charges were started only there, and on another site its levels may differ.", "VASP then ran HSE06 on two of the defect's structures and on the perfect cell, with the atoms held. Those are the states that were stable in r²SCAN or might become so, and the hybrid hasn't tested any other charge. The valence-band top is the perfect cell's highest level, moved by r²SCAN's step from its k-point to the true top, and the gap of 3.4 eV is HSE06's by our DFT code.", "As the Fermi level rises through the gap, the defect's charge goes from 0 to −1. (0/−1) isn't settled: at a charge of 0, the study in r²SCAN, with self-interaction taken out, traps its hole, and the hybrid binds it less than that study does, and by under 0.6 eV if at all, on a structure from that study. It isn't known whether the defect can turn positive.", "Counting from the valence-band top, the study from r²SCAN+rVV10's energies, in the same gap, has (0/−1) at 1.11 eV. That study's energy at a charge of 0 isn't plain r²SCAN's, whose self-interaction tends to spread a carrier. The trapped hole's energy is taken from its orbital, as calculated in the same structure without that carrier.", "At a charge of −1, its 7 nearest S (at first 3.24 to 3.46 Å away) move about 0.05 Å outwards, and its nearest Ge (at first 3.85 Å away) moves by under 0.05 Å on average.", "With self-interaction taken out, the study in r²SCAN traps a hole 1.11 eV from the valence-band top, at a charge of 0. Methods can differ by half an eV or more on such a carrier, even on one structure.", "These further numbers aren't settled. A state at a charge of 0 isn't counted, since a carrier is bound less than in r²SCAN with its self-interaction taken out. If it is counted, then by HSE06's own states, at 0 and −1, (0/−1) lies 0.52 eV above the valence-band top.", "No starting structure put a second hole into the first one's distortion, so a state with two may lie lower than any here, which would deepen its level or add one.", "HSE06 often makes so wide a gap too narrow, by a few tenths of an eV or, in the widest, by over 2 eV, so levels may lie further from one edge or both than is given, and one just inside the true gap may be missed.", "The remaining notes are on the crystal's structure and ground state.", "Learned potentials relaxed some other structures of this formula and put them higher, and DFT didn't calculate them, so one may still be lower."]}, "run_times": {"this_property": ["Our DFT code, r²SCAN single point, 2 runs (12 atoms): 7 s (30 k-points) and 13 s (108 k-points) on 4 vCPUs (AMD EPYC).", "Our DFT code, r²SCAN single point with band energies (12 atoms, 30 k-points, bands at 69 k-points): 7 s on 16 vCPUs (AMD EPYC).", "Our DFT code, r²SCAN single point with band energies (12 atoms, 30 k-points, bands at 11 k-points): 9 s on 4 vCPUs (AMD EPYC).", "Our DFT code, HSE06 single point with band energies (12 atoms, 30 k-points, bands at 2 k-points): 1.7 min on 16 vCPUs (Intel Xeon).", "Our DFT code, r²SCAN single point with band energies (12 atoms, 60 k-points, bands at 4 k-points): 12 s on 4 vCPUs (Intel Xeon).", "Our DFT code, r²SCAN DFPT Γ-point phonons, permittivity and Born charges with their ground state (12 atoms, 45 k-points, further k-points of its own for the field's response): 37 s on 16 vCPUs (Intel Xeon).", "pydefect, finite-size charge corrections, 15 runs: 2 to 3 s each on 4 vCPUs, summing to 33 s.", "Its runs, timed or not, include those on the perfect crystal, and the semilocal search for the defect's structures."]}}